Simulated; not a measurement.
{"formula": "FeB", "space_group": "Pnma", "property": "the elastic constants, and the bulk, shear and Young's moduli, in a hybrid", "method": {"name": "small strains in a hybrid, starting from the crystal as relaxed in PBE0", "program": "dft", "run_in": "PBE0", "in_general": "The crystal is strained slightly along each independent direction, in the hybrid that relaxed it and its own magnetic order. Each cell's atoms are relaxed on a coarse k-mesh, and r²SCAN's change of stress on a fine one corrects for that, except in a magnetic or correlated insulator, or where a strain nearly closes r²SCAN's gap. The moduli are Hill's means at 0 K. The DFT code relaxes the crystal and each strained cell's atoms, and gives the stresses. Our own scripts combine them and fit the constants.", "caveats": ["The DFT code strained the relaxed crystal in PBE0. Its largest moment is 2.99 μB. Its stresses are corrected for a coarse k-mesh by runs of r²SCAN.", "Those differ slightly, which adds to the error of any difference between the runs, and can by itself fail a check."]}, "caution": "Some of these results are doubtful; see the notes after them.", "structure": {"cell": {"a": 5.64, "b": 2.963, "c": 4.226}, "sites": [["Fe", "4c", 0.169, 0.25, 0.1138], ["B", "4c", 0.0291, 0.25, 0.5922]], "relaxed_in": "PBE0", "starting_structure": "a measured one from the Crystallography Open Database"}, "values": {"bulk_modulus_in_GPa": 171, "shear_modulus_in_GPa": 137, "Young's_modulus_in_GPa": 323}, "notes_on_the_results": {"notes": ["The DFT code strained the relaxed crystal in PBE0. Its largest moment is 2.99 μB. Its stresses are corrected for a coarse k-mesh by runs of r²SCAN. r²SCAN has next to no gap there, so that correction is rough. With unscreened exchange a metal's shear constants may be further off. HSE06 is poor for d metals. In a magnetic alloy or element, PBE0 has several states of the d orbitals, and one of lower symmetry may lie below this one. In our tests in HSE06 one did in four of eight such metals, by 0.04 to 0.21 eV per atom.", "Elastic constants in GPa (atoms relaxed under strains of about 2%, x along a and y in the plane of a and b): C₁₁ = 300, C₁₂ = 74.1, C₁₃ = 86.7, C₂₂ = 528, C₂₃ = 55.3, C₃₃ = 311, C₄₄ = 137, C₅₅ = 110, C₆₆ = 146.", "A polycrystal, by Hill's mean: bulk modulus 171 GPa, shear modulus 137 GPa, Young's modulus 323 GPa, Poisson's ratio 0.18.", "With 256 k-points on the coarse mesh in place of 216, the bulk and shear moduli are 172 and 139 GPa, and single strains' stiffnesses move by up to 6%.", "Held at the hybrid's lattice and not its own, and with its atoms relaxed, r²SCAN gives a bulk modulus of 158 GPa and a shear modulus of 127 GPa."], "on_the_method": {"caveats": ["With 256 k-points on the coarse mesh in place of 216, the bulk and shear moduli are 172 and 139 GPa, and single strains' stiffnesses move by up to 6%.", "r²SCAN has next to no gap there, so that correction is rough. With unscreened exchange a metal's shear constants may be further off. HSE06 is poor for d metals. In a magnetic alloy or element, PBE0 has several states of the d orbitals, and one of lower symmetry may lie below this one. In our tests in HSE06 one did in four of eight such metals, by 0.04 to 0.21 eV per atom."]}}, "run_times": {"this_calculation": ["r²SCAN relaxation in a fixed cell for the elastic constants, 7 runs (8 atoms, 4,416 k-points, spin-polarised): from 3.0 min (6 steps) to 10 min (7 steps) on 16 vCPUs, summing to 48 min.", "PBE0 relaxation in a fixed cell for the elastic constants, 7 runs (8 atoms, 216 k-points, spin-polarised): from 2.6 min (3 steps) to 12 min (6 steps) on 16 vCPUs, summing to 51 min.", "r²SCAN single point for the elastic constants, 13 runs (8 atoms, spin-polarised): from 12 s (216 k-points) to 15 s (256 k-points) on 4 vCPUs (AMD EPYC), summing to 2.8 min.", "r²SCAN single point for the elastic constants, 7 runs (8 atoms, 4,416 k-points, spin-polarised): 62 s to 2.0 min each on 16 vCPUs, summing to 9.8 min.", "PBE0 single point for the elastic constants, 6 runs (8 atoms, 256 k-points, spin-polarised): 2.6 to 5.5 min each on 16 vCPUs, summing to 26 min.", "Together these used 36 vCPU-hours."]}}